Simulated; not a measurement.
{"formula": "Ta4InSnC2", "space_group": "P-6m2", "property": "orbital make-up of the electronic states", "method": {"name": "r²SCAN, with Löwdin's projections of the states", "program": "our DFT code", "known_error": "In our tests on 61 crystals, our DFT code and VASP agreed within 0.05 eV on a centre and 1 point on a share nine times in ten, but another choice of orbitals often changes a share by 10 to 60% of itself, and typically moves a centre by 0.1 eV, or by 0.3 for an early metal's d and 0.7 for a metal's p."}, "notes": ["Our DFT code projects the states on free atoms' orbitals, made orthogonal by Löwdin's method, and our own script averages over energy, so counts and shares are approximate.", "A shell's centre is the mean energy of the middle 80% of its filled states, over all its element's atoms, and its marks are the means around their 10% and 90% points. Its count includes its share of the bonds, so a formally empty shell has one too.", "Energies are from the Fermi level, and states are counted down to −17 eV. A shell may have gaps between its marks, so its centre is a mean and needn't be a level. Weight in a distant band can pull a mark far out, and the centre too.", "Densities of states are of both spins, and are converged to about 5%, except beside narrow peaks and in dips. Those at the Fermi level are averaged over about 0.1 eV, so beside a steep edge they take in its tail.", "The rest of the states lies in shells that aren't named, such as most elements' outer s, or in no orbital, as between the atoms. Most metals' empty p shells aren't projected on, so their neighbours' counts and shares take in part of that weight.", "These states are calculated without spin–orbit coupling, which would split In 5p, Sn 5p and Ta 5d.", "The remaining notes are on the crystal's structure and ground state.", "r²SCAN puts grey tin, the reference for Sn, about 0.1 eV per atom too far below white tin, the metal (against the real difference in Mehl et al., arXiv:2010.07168). So a metal's formation energy can be about 0.1 eV too high for each Sn atom, as our fit to measured intermetallics also finds, with a wide scatter. That changes its energy above the hull only where elemental Sn is a competing phase."], "structure": {"cell": {"a": 3.194, "c": 14.101}, "sites": [["Ta", "2g", 0, 0, 0.3357], ["Ta", "2h", "1/3", "2/3", 0.1693], ["In", "1a", 0, 0, 0], ["Sn", "1d", "1/3", "2/3", 0.5], ["C", "2i", "2/3", "1/3", 0.2521]], "relaxed_in": "r²SCAN", "starting_structure": "a calculated one from the Open Quantum Materials Database"}, "values": {"filled_shells": {"Ta 5d": {"electrons_per_atom": 4.0, "centre_eV": -3.57, "lower_mark_eV": null, "upper_mark_eV": -0.6}, "In 5s": {"electrons_per_atom": 1.1, "centre_eV": -6.3, "lower_mark_eV": -9.2, "upper_mark_eV": -3.0}, "In 5p": {"electrons_per_atom": 2.2, "centre_eV": -3.66, "lower_mark_eV": -8.0, "upper_mark_eV": -1.5}, "Sn 5s": {"electrons_per_atom": 1.4, "centre_eV": -8.45, "lower_mark_eV": -11.3, "upper_mark_eV": -3.9}, "Sn 5p": {"electrons_per_atom": 2.8, "centre_eV": -4.34, "lower_mark_eV": null, "upper_mark_eV": -1.6}, "C 2p": {"electrons_per_atom": 3.2, "centre_eV": -5.36, "lower_mark_eV": -7.1, "upper_mark_eV": -3.8}}, "states_at_the_fermi_level_per_eV_per_atom": 0.4, "mean_states_per_eV_per_atom_in_ranges_from_the_fermi_level": {"−1.5 to 0 eV": 0.37, "−0.3 to 0 eV": 0.47, "0 to 0.3 eV": 0.37, "0 to 1.5 eV": 0.52}, "shares_at_the_fermi_level_percent": {"Ta 5d": 76, "Sn 5p": 7, "C 2p": 5, "In 5p": 4, "Sn 5s": 2, "In 5s": 1, "the rest": 5}, "states_at_the_fermi_level_per_eV_per_atom_of_its_element": {"Ta 5d": 0.61, "In 5s": 0.027, "In 5p": 0.13, "Sn 5s": 0.068, "Sn 5p": 0.22, "C 2p": 0.086}}, "ground_state": {"method": "r²SCAN", "program": "our DFT code", "energy_above_hull_meV_per_atom": 110, "magnetic_order": "none"}, "notes_on_the_results": {"notes": ["Part of Ta 5d lies far down, among the s bands, which pull its lower mark down to −8.6 eV, so that isn't given as a value.", "Part of Sn 5p lies far down, among the s bands, which pull its lower mark down to −9.0 eV, so that isn't given as a value.", "Within 1.5 eV of the Fermi level the density of states, per eV and atom and averaged over about 0.1 eV, is highest (0.66) at +1.00 eV. Within 1.5 eV of the Fermi level it is lowest (0.23) at the lower end of that range."]}, "run_times": {"this_property": ["Our DFT code, r²SCAN single point with density of states (8 atoms, 507 k-points, 2,880-point k-mesh for the density of states): 78 s on 4 vCPUs (Intel Xeon)."]}}